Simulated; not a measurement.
{"formula": "BiOCl", "space_group": "P4/nmm", "property": "relaxed structure and ground state", "method": {"name": "HSEsol", "program": "dft", "in_general": "The crystal is relaxed with density functional theory in a plane-wave PAW code, using HSEsol, a hybrid of PBEsol with a quarter of exact exchange at short range, with spin. DFT starts from a learned potential's guess (PET-MAD or PET-OMat) where that lies near the starting structure, and from the starting structure too where the guess goes far. A few collinear magnetic orders are tried wherever a moment survives, and the relaxation keeps the starting symmetry unless such an order lowers it. All this is at 0 K, for perfectly ordered crystals, without zero-point energy, spin–orbit coupling, a Hubbard U or long-range dispersion forces. Here r²SCAN relaxes each crystal first and searches its magnetic orders. HSEsol then relaxes it again on a coarser k-mesh, and its energy is corrected to the usual mesh by the change that r²SCAN shows between the two. In HSE06, where we tested it, that leaves an error of about 2 meV per atom in an insulator, and up to 20 in a metal. Where both functionals give a crystal no moments and a gap of over 0.15 eV, and r²SCAN shows that the coarser mesh displaces its structure, that is corrected in the same way.", "caveats": ["Spin–orbit coupling, which is left out, may narrow this gap. In our tests on 266 insulators with bismuth, pooled over methods from PBE and r²SCAN to hybrids and G₀W₀, it took 0.45 eV off the gap in the median, and up to 1.7.", "HSEsol keeps HSE06's screening length, which HSE06's authors chose partly by its agreement with 13 solids' measured band gaps, and this crystal may have been among them."]}, "values": {"volume_Å3_per_atom": 18.35, "density_g_per_cm3": 7.86, "formation_energy_eV_per_atom": -1.3, "band_gap_eV": 3.47, "least_direct_gap_eV": 4.07, "magnetic_order": "none"}, "structure": {"origin_choice": 2, "cell": {"a": 3.848, "c": 7.435}, "sites": [["Bi", "2c", 0.25, 0.25, 0.1674], ["O", "2a", 0.75, 0.25, 0], ["Cl", "2c", 0.25, 0.25, 0.654]], "relaxed_in": "HSEsol", "starting_structure": "a measured one from the Crystallography Open Database", "before_relaxation": {"space_group": "P4/nmm", "origin_choice": 2, "cell": {"a": 3.886, "c": 7.349}, "sites": [["Bi", "2c", 0.25, 0.25, 0.171], ["O", "2a", 0.75, 0.25, 0], ["Cl", "2c", 0.25, 0.25, 0.6472]]}}, "measured": ["Measured at an unlisted temperature: a = 3.886 Å and c = 7.349 Å (Biswas et al., Crystal Growth & Design, 2013; COD 4509949). The relaxed volume is 0.8% smaller. In the measured cell, the relaxed fractional coordinates put every atom within 0.05 Å of its measured place."], "notes_on_the_results": {"notes": ["Relaxed BiOCl: space group P4/nmm, 6 atoms in the primitive cell, 18.35 Å³ per atom, 7.86 g/cm³", "Neighbours: Bi has 4 O at 2.29 Å and 5 Cl (4 at 3.03 and 1 at 3.62 Å) [1 more Cl at 3.82 Å]. O has 4 Bi at 2.29 Å. Cl has 5 Bi (4 at 3.03 and 1 at 3.62 Å). The shortest Bi–Bi distance is 3.69 Å.", "The strongest bonds, judged by their lengths, form layers, and the shortest contact between those is Cl–Cl at 3.56 Å.", "Formation energy: −1.300 eV per atom, from rhombohedral Bi (space group R-3m), O₂ molecules and Cl₂ molecules.", "Magnetism: no moments.", "r²SCAN had relaxed the crystal to 19.16 Å³ per atom.", "Band gap (HSEsol): 3.47 eV, indirect, from a point near k = (0.41, 0, 0.49) to Z. The least direct gap is 4.07 eV, at Z. Spin–orbit coupling, which is left out, may narrow this gap. In our tests on 266 insulators with bismuth, pooled over methods from PBE and r²SCAN to hybrids and G₀W₀, it took 0.45 eV off the gap in the median, and up to 1.7. On this structure r²SCAN's gap is 3.02 eV, and its least direct gap is 3.54 eV. Here k is in the reciprocal axes of the conventional cell."]}, "run_times": {"this_calculation": ["r²SCAN single point, 3 runs (6 atoms): from 2 s (32 k-points) to 9 s (72 k-points, spin-polarised) on 4 vCPUs (Intel Xeon), summing to 16 s.", "r²SCAN relaxation, 2 runs (6 atoms): 6 s (384 k-points, 2 steps) and 11 s (72 k-points, 6 steps) on 4 vCPUs (Intel Xeon 6975P-C).", "HSEsol relaxation (6 atoms, 32 k-points, 7 steps): 28 s on 16 vCPUs (AMD EPYC).", "r²SCAN single point with band energies, 4 runs (6 atoms, 72 k-points): from 2 s to 4 s (both of those: bands at 10 k-points) on 4 vCPUs, summing to 13 s.", "HSEsol single point with band energies (6 atoms, 75 k-points, bands at 4 k-points): 18 s on 16 vCPUs (AMD EPYC).", "Together these used 15 vCPU-minutes."]}}